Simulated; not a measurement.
{"formula": "Ni0.5Co0.5Ta2O6", "space_group": "P4_2/mnm", "property": "random alloy", "of": {"alloy": "Ni1-xCoxTa2O6", "x": 0.5}, "method": {"name": "r²SCAN+U (U = 2.3 eV on Co and 2.4 eV on Ni) on a special quasirandom cell of 108 atoms, at 0 K and without the entropy of mixing; the gap is HSE06's without spin–orbit coupling, from that cell's highest filled level to its lowest empty one", "program": "The DFT code, and icet 4.0 for the arrangement", "known_error": "In our tests on 44 magnetic insulators of 3d metals, HSE06 missed the measured gap, mostly an edge of absorption, by 0.7 eV on average, and was usually too wide."}, "notes": ["The gap is that of one small arrangement, whose outermost levels may lie on a few atoms, so it can differ in a larger cell.", "In our tests two codes' mixing energies differed by up to 1.3 meV per atom, which here would be 0.05 eV in the interaction parameter.", "r²SCAN+U can choose the wrong magnetic order for an end member, or give one to a crystal that really has none.", "The cell has only 12 shared sites, so it is a rough stand-in for a random alloy.", "The distances are means over each shared site's 6 nearest atoms.", "The formation energy is relative to Co's fitted energy, Ni's fitted energy, bcc Ta and O₂'s fitted energy.", "Our list of phases has no other structure of this formula, so none was compared."], "structure": {"cell": {"a": 4.739, "c": 9.138}, "sites": [[{"Ni": 0.5, "Co": 0.5}, "2a", 0, 0, 0], ["Ta", "4e", 0, 0, 0.3313], ["O", "4f", 0.3106, 0.3106, 0], ["O", "8j", 0.2963, 0.2963, 0.3243]], "relaxed_in": "r²SCAN+U", "starting_structure": "one between the relaxed NiTa2O6 and CoTa2O6, both begun in the structure of NiTa2O6, which is a measured one from the Crystallography Open Database"}, "values": {"band_gap_eV": 3.95, "mixing_energy_meV_per_atom": 0.1, "interaction_parameter_eV_per_shared_site": 0.005, "formation_energy_eV_per_atom": -2.805, "net_spin_moment_μB_per_atom": 0.0, "mean_sizes_of_spin_moments_in_atomic_spheres_μB": {"Co": 2.62, "Ni": 1.71}, "density_g_per_cm3": 8.36, "volume_Å3_per_atom": 11.4, "volume_above_vegards_law_percent": 0.0, "mean_nearest_neighbour_distances_Å": {"Ni–O": 2.09, "Co–O": 2.11}}, "ground_state": {"method": "r²SCAN+U", "program": "dft", "energy_above_hull_meV_per_atom": 0}, "notes_on_the_results": {"notes": ["The cell's spins were started in the antiferromagnetic order that was found for CoTa2O6, with its ions' orbitals filled as in the end members. No other start was tried, so a lower state may exist, and a real alloy's spins may be disordered. The mixing energy is taken from each end member's own lowest state, which for NiTa2O6 is antiferromagnetic.", "The structure is the supercell's average, in NiTa2O6's symmetry, and the atoms lie up to 0.02 Å from its sites. A learned potential took the relaxation's first steps, and DFT finished it."]}, "run_times": {"this_property": ["r²SCAN+U single point, 20 runs: from 7 s (18 atoms, 75 k-points, light settings) to 1.9 min (18 atoms, 192 k-points, spin-polarised) on 4 vCPUs, summing to 9.1 min.", "r²SCAN+U single point, 6 runs (spin-polarised): from 9 s (36 atoms, 32 k-points, light settings) to 9.8 min (108 atoms, 45 k-points) on 16 vCPUs (AMD EPYC), summing to 12 min.", "r²SCAN+U single point (36 atoms, 96 k-points, spin-polarised): 4 s on one H100 GPU.", "r²SCAN+U relaxation (18 atoms, 75 k-points, spin-polarised, 5 steps): 24 s on 4 vCPUs (Intel Xeon Platinum 8259CL).", "r²SCAN+U relaxation, 2 runs (spin-polarised, 5 steps): 11 s (18 atoms, 75 k-points) and 5.1 min (108 atoms, 12 k-points) on 16 vCPUs (AMD EPYC).", "r²SCAN+U single point with band energies, 2 runs (36 atoms, 96 k-points, spin-polarised): 5 s (bands at 15 k-points) and 6 s (bands at 54 k-points) on one H100 GPU.", "r²SCAN+U single point with band energies, 6 runs (spin-polarised): from 29 s (36 atoms, 24 k-points, bands at 13 k-points) to 18 min (108 atoms, 45 k-points, bands at 52 k-points) on 16 vCPUs (AMD EPYC), summing to 51 min.", "r²SCAN+U+SOC single point with band energies (36 atoms, 24 k-points, bands at 13 k-points): 19 s on one H100 GPU.", "The learned potential PET-OMat, first guess at the structure, which DFT may not use (18 atoms): 8 s on 4 vCPUs (AMD EPYC).", "r²SCAN+U search for the lowest filling of the orbitals, 2 runs (spin-polarised, light settings): 33 s (36 atoms, 12 k-points) and 87 s (18 atoms, 18 k-points) on 4 vCPUs (AMD EPYC).", "The learned potential PET-OMat, relaxations of the shaken end members, with the choice of their supercell (108 atoms): 40 s on 4 vCPUs (Intel Xeon).", "icet and the learned potential PET-OMat, search for a special quasirandom structure, and its relaxation to start DFT from (108 atoms): 31 s on 4 vCPUs (Intel Xeon).", "HSE06 single point with band energies (108 atoms, 8 k-points, bands at 2 k-points, spin-polarised): 8.4 min on 32 vCPUs (AMD EPYC).", "Together these used 23 vCPU-hours and 34 s of an H100.", "Of these, the runs added for a random alloy's supercell (methods run: r²SCAN+U, a learned potential, HSE06) used 23 vCPU-hours and 15 s of an H100.", "A calculation may also rest on runs that weren't added for it.", "Its runs, timed or not, include those on its pure end members."]}}